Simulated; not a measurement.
{"formula": "Y2Rh4IrB4", "space_group": "Fmmm", "property": "plasma frequency and Fermi velocity", "method": {"name": "r²SCAN", "program": "The DFT code and BoltzTraP2 26.3.1", "known_error": "In our tests on 28 metals, its plasma frequencies missed the measured ones by 13% in the median and were mostly too high, most of all in the magnets Fe and FeSn, at 1.7 and 2.6 times the measured."}, "notes": ["BoltzTraP2 interpolated the bands from 240 irreducible k-points. The sums over the Fermi surface are at 300 K, without spin–orbit coupling. The plasma frequency is Drude's, unscreened. All electrons are taken to have one mean free path λ, which isn't calculated. Correlations that make electrons heavier are left out."], "structure": {"cell": {"a": 5.423, "b": 9.708, "c": 11.313}, "sites": [["Y", "8i", 0, 0, 0.3583], ["Rh", "8e", 0.25, 0.25, 0], ["Rh", "8f", 0.25, 0.25, 0.25], ["Ir", "4a", 0, 0, 0], ["B", "16m", 0, 0.1556, 0.1333]], "relaxed_in": "r²SCAN", "starting_structure": "a calculated one from the Open Quantum Materials Database"}, "values": {"plasma_frequency_eV": 3.1, "rms_fermi_velocity_1e5_m_per_s": 4.12, "resistivity_times_mean_free_path_1e-16_ohm_m2": 22.6, "lowest_plasma_frequency_eV": 2.72, "highest_plasma_frequency_eV": 3.7, "resistivity_times_mean_free_path_along_best_axis_1e-16_ohm_m2": 16.8, "resistivity_times_mean_free_path_along_worst_axis_1e-16_ohm_m2": 27.7}, "ground_state": {"method": "r²SCAN", "program": "dft", "energy_above_hull_meV_per_atom": 0, "magnetic_order": "none"}, "notes_on_the_results": {"notes": ["The plasma frequency is 3.70 eV along b, 2.78 along c and 2.72 along a, with a root mean square of 3.10. On their own k-mesh, these sums have 0.29 states per eV and atom at the Fermi level.", "The resistivity times λ is 16.8 × 10⁻¹⁶ Ω m² along b, 27.2 along c and 27.7 along a, with a harmonic mean of 22.6."]}, "run_times": {"this_property": ["r²SCAN single point with band energies, 3 runs (11 atoms, 320 k-points): from 7 s (bands at 99 k-points) to 15 s (bands at 320 k-points) on 16 vCPUs (AMD EPYC), summing to 33 s.", "BoltzTraP2, band interpolation and Boltzmann transport, 2 runs (11 atoms, 6 bands): 5 s (240 irreducible k-points) and 6 s (99 irreducible k-points) on 4 vCPUs (AMD EPYC).", "Together these used 9.5 vCPU-minutes."]}}